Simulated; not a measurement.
{"formula": "Zr3CuC", "space_group": "Cmcm", "property": "electric field gradients and quadrupole couplings", "method": {"name": "r²SCAN", "program": "dft", "known_error": "In our tests on 74 crystals, 83 quadrupole couplings of various elements lay typically 10% from the measured ones, and within 25% four times in five, though small ones can be far off."}, "notes": ["The gradients are for atoms at rest. Vzz is the tensor's principal value of largest size. A coupling is the size of eQVzz/h, for the isotope's tabulated quadrupole moment Q (Stone, IAEA, INDC(NDS)-0833, 2021). A site's number counts its element's sites in the structure's order."], "caution": "Some of these results are doubtful; see the notes after them.", "structure": {"cell": {"a": 3.367, "b": 11.394, "c": 8.959}, "sites": [["Zr", "4c", 0, 0.0614, 0.25], ["Zr", "8f", 0, 0.3714, 0.0592], ["Cu", "4c", 0, 0.7506, 0.25], ["C", "4a", 0, 0, 0]], "relaxed_in": "r²SCAN", "starting_structure": "a calculated one from the Open Quantum Materials Database"}, "values": {"sites": {"Zr1": {"Vzz_1e21_V_per_m2": -12.2, "asymmetry": 0.27, "isotope": "91Zr", "quadrupole_coupling_size_MHz": 52.0, "highest_NQR_line_MHz": 15.4}, "Zr2": {"Vzz_1e21_V_per_m2": 7.07, "asymmetry": 0.34, "isotope": "91Zr", "quadrupole_coupling_size_MHz": 30.1, "highest_NQR_line_MHz": 8.83}, "Cu": {"Vzz_1e21_V_per_m2": -3.48, "asymmetry": 0.75, "Vzz_axis": "along c", "isotope": "63Cu", "quadrupole_coupling_size_MHz": 18.5, "highest_NQR_line_MHz": 10.1}, "C": {"Vzz_1e21_V_per_m2": 0.4, "asymmetry": 0.4}}}, "ground_state": {"method": "r²SCAN", "program": "dft", "energy_above_hull_meV_per_atom": 0, "magnetic_order": "none"}, "notes_on_the_results": {"notes": ["By Löwdin's projections, Cu's d orbitals hold 9.62 electrons, and dxy + dx²−y² − (dxz + dyz)/2 − dz² is +0.01, with z along the axis of Vzz. These counts move charge from anions to cations, so they compare only between sites with like neighbours, and to about 0.03 electron. A positive imbalance makes Vzz more positive, but uneven p orbitals, which aren't counted, often outweigh it.", "At Zr1, Zr2 and C, a coarser mesh of k-points may change the gradient by up to a quarter, or by 0.04 × 10²¹ V/m² where it is small."]}, "run_times": {"this_property": ["r²SCAN single point with electric field gradients, 2 runs (10 atoms): 15 s (1,176 k-points) and 25 s (2,304 k-points) on 16 vCPUs (AMD EPYC).", "r²SCAN single point (10 atoms, 576 k-points): 35 s on 4 vCPUs (AMD EPYC).", "Together these used 13 vCPU-minutes."]}}